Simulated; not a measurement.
{"formula": "BiAlO3", "space_group": "R3c", "property": "surface energy and band edges", "of": {"face": "(0 0 0 1)", "terminations": ["Al, with 3 O at 0.95 Å beneath it as cut", "Bi, with 3 O at 0.51 Å beneath it as cut"]}, "method": {"name": "r²SCAN on a slab", "program": "dft"}, "notes": ["The cut breaks 12.0 Al–O (1.98 Å) and 12.0 Bi–O (2.29 Å) bonds per nm², for the two new faces together.", "The slab's two sides differ, so its energy and stress are their means, and any pair of numbers is in the order of the terminations.", "The slab is bare and stoichiometric. A learned potential (PET-OMat) chose its cut.", "The values leave out spin–orbit coupling.", "The remaining notes are on the crystal's structure and ground state.", "The measured crystal that matches it was made under high pressure, and may be only metastable at normal pressure.", "A real form can lie above another if it is made at high pressure or temperature. DFT can also misrank two forms, as r²SCAN puts rutile above anatase, and hcp Co above bcc.", "With spin–orbit coupling a gap in r²SCAN is usually too narrow, so it needn't be nearer the real one than the gap without."], "caution": "Some of these results are doubtful; see the notes after them.", "values": {"mean_surface_energy_J_per_m2": null, "ionisation_energy_eV": null, "electron_affinity_eV": null}, "structure": {"cell": {"a": 5.373, "c": 13.357}, "sites": [["Bi", "6a", 0, 0, 0], ["Al", "6a", 0, 0, 0.2241], ["O", "18b", 0.1353, 0.3445, 0.295]], "relaxed_in": "r²SCAN", "starting_structure": "a measured one from the Crystallography Open Database", "slab": {"atoms": 50, "thickness_A": 22.3, "surface_cell": {"a": 5.37, "b": 5.37, "gamma": 120.0}}}, "ground_state": {"method": "r²SCAN", "program": "dft", "energy_above_hull_meV_per_atom": 53, "magnetic_order": "none"}, "notes_on_the_results": {"notes": ["As cut, the slab has an electric field inside, from a polar cut or from charge that passes between its sides, and it wasn't relaxed. Another termination of this face needn't have one. Such a field tilts a slab's levels, and makes its energy depend on its thickness. So its figures are unreliable, and none is given as a value.", "The remaining notes are on the crystal's structure and ground state.", "Another structure of this formula, one built by analogy with a form of BiGaO₃, in space group Pcca, lies 7 meV per atom below the crystal.", "Without spin–orbit coupling, a wide gap in r²SCAN of an oxide of Bi is typically within about 10% of the measured edge of absorption."], "on_the_method": {"known_error": "None applies, since it gives no value."}}, "run_times": {"this_property": ["The learned potential PET-OMat, first guess at the structure, which DFT may not use (10 atoms): 12 s on 4 vCPUs (AMD EPYC).", "The learned potential PET-OMat, screening and relaxations of candidate slabs, 5 runs (at most 128 atoms): from 74 s (1 face) to 12 min (13 faces) on 16 vCPUs (AMD EPYC), summing to 22 min.", "r²SCAN single point, 13 runs: from 15 s (50 atoms, 16 k-points, cell with vacuum) to 18 min (100 atoms, 66 k-points, cell with vacuum) on 16 vCPUs, summing to 31 min.", "r²SCAN single point, 6 runs: from 6 s (10 atoms, 112 k-points) to 29 s (20 atoms, 72 k-points) on 4 vCPUs, summing to 80 s.", "r²SCAN relaxation in a fixed cell, 4 runs (cell with vacuum): from 4.3 min (60 atoms, 6 k-points, 10 steps) to 6.9 min (100 atoms, 6 k-points, 12 steps) on 16 vCPUs, summing to 24 min.", "r²SCAN single point with band energies (100 atoms, 12 k-points, bands at 22 k-points, cell with vacuum): 5.6 min on 16 vCPUs (AMD EPYC).", "r²SCAN single point with band energies (10 atoms, 4×4×4 k-mesh, bands at 1 k-point): 4 s on 4 vCPUs (AMD EPYC).", "HSE06 single point with band energies (10 atoms, 4×4×4 k-mesh, bands at 1 k-point): 19 s on 16 vCPUs (Intel Xeon).", "Together these used 22 vCPU-hours.", "These runs were for 7 cuts of its faces together."]}}